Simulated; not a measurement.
{"formula": "YWB4", "space_group": "Pbam", "property": "band gap", "method": {"name": "HSE06, without phonons or spin–orbit coupling, but for the values that name the coupling", "program": "dft"}, "notes": ["HSE06's band edges were sought on its k-mesh, at points where the ground state's bands lie at or near their edges, and where its own levels pointed to a narrower gap. So a place that symmetry doesn't fix is usually taken from those bands, and is only rough.", "The change that spin–orbit coupling makes to the gap is from HSE06 made self-consistent with it.", "Coordinates of k are in the reciprocal axes of the conventional cell."], "structure": {"cell": {"a": 6.03, "b": 11.653, "c": 3.62}, "sites": [["Y", "4g", 0.1272, 0.1494, 0], ["W", "4g", 0.1297, 0.4161, 0], ["B", "4h", 0.024, 0.693, 0.5], ["B", "4h", 0.1136, 0.5472, 0.5], ["B", "4h", 0.1341, 0.9681, 0.5], ["B", "4h", 0.214, 0.8139, 0.5]], "relaxed_in": "r²SCAN", "starting_structure": "a calculated one from the Materials Project"}, "values": {"band_gap_eV": 0.42, "gap_type": "indirect", "valence_top_at": "zone-boundary point k = (0.5, 0, 0)", "conduction_bottom_at": "near k = (0.38, 0, 0.1)", "least_direct_gap_eV": 0.55, "least_direct_gap_at": "near k = (0.36, 0, 0)", "band_gap_with_spin_orbit_eV": 0.44, "least_direct_gap_with_spin_orbit_eV": 0.56}, "ground_state": {"method": "r²SCAN", "program": "dft", "energy_above_hull_meV_per_atom": 0, "band_gap_eV": 0.29, "band_gap_with_spin_orbit_eV": 0.3, "magnetic_order": "none"}, "notes_on_the_results": {"notes": ["At their nearest, the two edges' k-points lie 0.22 Å⁻¹ apart."], "on_the_method": {"known_error": "In our tests on 27 semiconductors to which it gave under 1 eV, HSE06 missed the measured gap by 0.2 eV on average."}}, "run_times": {"this_property": ["HSE06 single point with band energies, 4 runs (24 atoms): from 31 s (64 k-points, bands at 8 k-points) to 70 s (64 k-points, bands at 6 k-points) on 16 vCPUs, summing to 3.0 min.", "HSE06+SOC single point with band energies (24 atoms, 20 k-points, bands at 2 k-points): 1.8 min on 16 vCPUs (AMD EPYC).", "Together these used 77 vCPU-minutes."]}}